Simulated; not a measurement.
{"formula": "Ca2PtScO6", "space_group": "P2_1/c", "property": "Bader charges", "method": {"name": "r²SCAN, with Bader's analysis of the density", "program": "our DFT code", "known_error": "In our tests on over 100 crystals, our DFT code's and VASP's mean charges of an element differed by 0.01 e in the median, and by about 0.3 e at most, in perchlorates, where our DFT code's match a calculation with all the electrons."}, "notes": ["A Bader charge is not an oxidation state: in a salt it's usually smaller, and in an alloy it also counts how the atoms share the space.", "Our own script averages the atoms' charges, and gives any maximum of the density on a bond between two like atoms of a non-metal or metalloid to those atoms.", "Electrons between the atoms, as in an electride, count as an atom's unless the density has a maximum there.", "The values leave out spin–orbit coupling.", "The remaining notes are on the crystal's structure and ground state.", "Without a U, r²SCAN can turn an insulating oxide or halide with moments into a metal.", "r²SCAN can give a metal moments that are too large, or that the real one lacks, and can choose the wrong order."], "caution": "The crystal's structure or ground state is in some doubt; see the notes after the results.", "structure": {"cell": {"a": 5.45, "b": 5.619, "c": 9.486, "beta": 124.8}, "sites": [["Ca", "4e", 0.2362, 0.0551, 0.7501], ["Pt", "2a", 0, 0, 0], ["Sc", "2d", 0.5, 0, 0.5], ["O", "4e", 0.1414, 0.2094, 0.4497], ["O", "4e", 0.2432, 0.6979, 0.4502], ["O", "4e", 0.3387, 0.0307, 0.2434]], "relaxed_in": "r²SCAN", "starting_structure": "a calculated one from the Alexandria database"}, "values": {"mean_charges_e": {"Ca": 1.61, "Pt": 1.82, "Sc": 2.08, "O": -1.18}, "mean_basin_volumes_Å3": {"Ca": 11.5, "Pt": 11.5, "Sc": 8.1, "O": 12.8}}, "ground_state": {"method": "r²SCAN", "program": "our DFT code", "energy_above_hull_meV_per_atom": 17, "magnetic_order": "ferromagnetic"}, "notes_on_the_results": {"notes": ["The remaining notes are on the crystal's structure and ground state.", "The moments vanish in a run with spin–orbit coupling, so the magnetic order that is given may exist only without it."]}, "run_times": {"this_property": ["Our DFT code, r²SCAN single point with Bader charges (20 atoms, 504 k-points, spin-polarised): 73 s on 16 vCPUs (AMD EPYC)."]}}